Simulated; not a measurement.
{"series": "On GaN(0001), with three Cl for every four top Ga atoms, one Ga atom takes one NMe₂ after another", "what_changes": "their number", "about": "These values are gathered from the members' own records, and the series may have further members that aren't given here. A pair of members is compared in the methods that have both. The methods disagree on it if two put it in opposite orders, each by more than any stated margin, and it's otherwise too close to tell if one is within that margin. Signs are counted likewise. A percentage is null where the mean size is within the margin. Agreement between methods doesn't show that they're right.", "quantities": [{"quantity": "the energy to take up the last ligand from its acid, in eV", "methods_and_checks": ["A model of a step in thermal atomic layer etching. Materials and reagents are varied systematically, so this pair needn't be a known or workable etch. Each value is the energy of its equation's right side less the left, so a large positive one is a very unfavourable step. What isn't in square brackets is a gas. Each gas is the one written molecule, though some would condense or form dimers, as those of Al and Ga do strongly. Plane-wave PAW DFT, with no zero-point terms. Learned potentials proposed the structures, r²SCAN+rVV10 converged them, and any other method is a single point on those. RPBE has no dispersion term, so can put a state that dispersion binds, as it does a large adsorbed molecule, far too high. This sort missed our check against the temperatures at which chlorosilanes and TiCl₄ begin to etch fluoride powders, which tests only an order. Over 17 cases, the energy of an atom's whole removal from one flat face in r²SCAN+rVV10 put 28 of 38 like pairs (74%) in the measured order, where the mark was 75% and chance gives 50%. Those cases rest on seven slabs, and no other ligand or sort of surface was tested. With two or more ligands on the atom, one search alone can miss a far lower form. "], "members": [{"member": "1", "note": "[surface] + HNMe₂ → [Ga with 1 NMe₂] + HCl. With 1 NMe₂, 1 of the surface's own Cl has gone to a new site, and that state's energy includes this, on which the methods can differ much. NMe₂ is dimethylamide. Its own record lists a doubt.", "r²SCAN+rVV10": 1.24, "HSE06-D3(BJ)": 1.27, "rev-vdW-DF2": 1.23, "RPBE": 2.03, "ωB97M-V": 1.2}, {"member": "2", "note": "[Ga with 1 NMe₂] + HNMe₂ → [Ga with 2 NMe₂] + HCl. With 1 NMe₂, 1 of the surface's own Cl has gone to a new site, and that state's energy includes this, on which the methods can differ much. With 2 NMe₂, the Ga atom has moved 4.2 Å from its site, and is already partly removed, with no bond left to the N of the crystal. NMe₂ is dimethylamide. By a learned potential, the surface with 2 NMe₂ on its Ga atom and 2 Cl fewer is metastable by about 2.3 eV. Its own record lists a doubt.", "r²SCAN+rVV10": 2.16, "HSE06-D3(BJ)": 2.29, "rev-vdW-DF2": 2.15, "RPBE": 2.27, "ωB97M-V": 2.17}], "agreement": {"margin": 0.03, "all methods but RPBE": {"on_each_member's_sign": {"agree": 2, "disagree": 0}, "on_each_pair's_order": {"agree": 1, "disagree": 0}}, "all methods": {"on_each_member's_sign": {"agree": 2, "disagree": 0}, "on_each_pair's_order": {"agree": 1, "disagree": 0}}, "HSE06-D3(BJ) against r²SCAN+rVV10": {"on_each_member's_sign": {"agree": 2, "disagree": 0}, "on_each_pair's_order": {"agree": 1, "disagree": 0}, "mean_difference": 0.08, "mean_absolute_difference_as_percent_of_the_mean_size": 4.7, "mean_absolute_difference_in_changes_between_members_as_percent_of_their_mean_size": 10.9}, "rev-vdW-DF2 against r²SCAN+rVV10": {"on_each_member's_sign": {"agree": 2, "disagree": 0}, "on_each_pair's_order": {"agree": 1, "disagree": 0}, "mean_difference": -0.01, "mean_absolute_difference_as_percent_of_the_mean_size": 0.6, "mean_absolute_difference_in_changes_between_members_as_percent_of_their_mean_size": 0.0}, "ωB97M-V against r²SCAN+rVV10": {"on_each_member's_sign": {"agree": 2, "disagree": 0}, "on_each_pair's_order": {"agree": 1, "disagree": 0}, "mean_difference": -0.015, "mean_absolute_difference_as_percent_of_the_mean_size": 1.5, "mean_absolute_difference_in_changes_between_members_as_percent_of_their_mean_size": 5.4}, "RPBE against r²SCAN+rVV10": {"on_each_member's_sign": {"agree": 2, "disagree": 0}, "on_each_pair's_order": {"agree": 1, "disagree": 0}, "mean_difference": 0.45, "mean_absolute_difference_as_percent_of_the_mean_size": 26.5, "mean_absolute_difference_in_changes_between_members_as_percent_of_their_mean_size": 73.9}}}]}